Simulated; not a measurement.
{"formula": "La4Bi2SbP", "space_group": "P2/m", "property": "Bader charges", "method": {"name": "r²SCAN+rVV10, with Bader's analysis of the density", "program": "our DFT code", "known_error": "In our tests on over 100 crystals, our DFT code's and VASP's mean charges of an element differed by 0.01 e in the median, and by about 0.3 e at most, in perchlorates, where our DFT code's match a calculation with all the electrons."}, "notes": ["A Bader charge is not an oxidation state: in a salt it's usually smaller, and in an alloy it also counts how the atoms share the space.", "Our own script averages the atoms' charges, and gives any maximum of the density on a bond between two like atoms of a non-metal or metalloid to those atoms.", "Electrons between the atoms, as in an electride, count as an atom's unless the density has a maximum there.", "The values leave out spin–orbit coupling."], "structure": {"cell": {"a": 7.909, "b": 4.552, "c": 7.927, "beta": 109.32}, "sites": [["La", "2m", 0.2561, 0, 0.7385], ["La", "2n", 0.2651, 0.5, 0.2677], ["Bi", "1a", 0, 0, 0], ["Bi", "1e", 0.5, 0.5, 0], ["Sb", "1f", 0, 0.5, 0.5], ["P", "1g", 0.5, 0, 0.5]], "relaxed_in": "r²SCAN+rVV10", "starting_structure": "a calculated one from the Alexandria database"}, "values": {"mean_charges_e": {"La": 1.6, "Bi": -1.51, "Sb": -1.6, "P": -1.78}, "mean_basin_volumes_Å3": {"La": 24.3, "Bi": 45.8, "Sb": 43.5, "P": 36.8}}, "ground_state": {"method": "r²SCAN+rVV10", "program": "our DFT code", "energy_above_hull_meV_per_atom": 41, "magnetic_order": "none"}, "notes_on_the_results": {"notes": ["The remaining notes are on the crystal's structure and ground state.", "Spin–orbit coupling takes the ground state's density of states at the Fermi level from 0.09 to 0.14 per eV per atom."]}, "run_times": {"this_property": ["Our DFT code, r²SCAN+rVV10 single point with Bader charges (8 atoms, 336 k-points): 21 s on 16 vCPUs (AMD EPYC)."]}}